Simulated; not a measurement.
{"formula": "Ti3VCo4", "space_group": "P4/mmm", "property": "relaxed structure and formation energy", "method": {"name": "r²SCAN", "program": "dft", "known_error": "On magnetic metals in our tests, it missed measured formation enthalpies by 0.08 eV per atom and volumes by 2% on average. Its competing phases and elements may have used any of our builds. Put on one zero, their energies agreed within 0.13 meV per atom in nine of ten, but about one magnetic run in fifty ended in another state."}, "notes": ["A learned potential took the relaxation's first steps, and DFT finished it. No distortion of lower symmetry was looked for, except any that an order of spins or orbitals brings, so the crystal may be unstable against one.", "The hull is built from a list of measured and predicted phases of these elements, in the same method. Most of those were relaxed by a learned potential and then loosely by DFT, which in a few left the potential's cell as it was.", "In our tests the cohesive energies of 22 transition metals missed by 0.4 eV per atom on average, and a compound carries its elements' errors in proportion.", "The states at the Fermi level are averaged over about 0.1 eV.", "A label such as Ti1 counts that element's sites, in the structure's order.", "The formation energy is relative to ω-Ti (lower in r²SCAN than its usual form), bcc V and ferromagnetic fcc Co (lower in r²SCAN than its usual form).", "Our list of phases has no other structure of this formula, so none was compared.", "r²SCAN puts the magnetic metals Cr, Fe and Co too low in energy beside many of their compounds, so one that has been made can seem unstable, most of all where that element is among its competing phases. In our tests, the formation energies of CoSb, Co₂P, Zr₂Co, HfCo₂, FeGe, FeSi and Cr₃Si lay about 0.1 to 0.2 eV per atom above measured ones, but those of Pt's alloys with Cr or Fe (CrPt₃, FePt, FePt₃ and Fe₃Pt) lay about as far below.", "r²SCAN can give a metal moments that are too large, or that the real one lacks, and can choose the wrong order."], "values": {"formation_energy_eV_per_atom": -0.341, "energy_above_hull_meV_per_atom": 4, "cohesive_energy_eV_per_atom": 5.04, "band_gap_eV": 0.0, "states_at_fermi_level_per_eV_per_atom": 0.52, "unenhanced_sommerfeld_coefficient_mJ_per_K2_per_mol_of_atoms": 1.23, "density_g_per_cm3": 6.87, "volume_Å3_per_atom": 13.01, "magnetic_order": "ferromagnetic", "kind_of_order_is_decided_in_this_method": true, "net_moment_μB_per_formula_unit": 4.77, "dimensions_of_bonding": 3, "is_polar": false, "nearest_neighbours_Å": {"V–Co": 2.54, "Ti–Co": 2.56}, "neighbours": {"Ti1": "8 Co at 2.58 Å and 6 Ti (4 at 2.97 and 2 at 3.01 Å)", "Ti2": "8 Co (4 at 2.56 and 4 at 2.59 Å), 1 V at 2.89 Å and 5 Ti (4 at 2.97 and 1 at 3.01 Å)", "V": "8 Co at 2.54 Å, 2 Ti at 2.89 Å and 4 V at 2.97 Å", "Co1": "8 Ti (4 at 2.58 and 4 at 2.59 Å) and 6 Co (5 at 2.97 and 1 at 2.99 Å)", "Co2": "4 V at 2.54 Å, 4 Ti at 2.56 Å and 6 Co (1 at 2.86 and 5 at 2.97 Å)"}, "lowest_mixture_of_other_formulas": [{"formula": "TiCo", "space_group": "Pm-3m", "share_of_atoms": 0.75, "formation_energy_eV_per_atom": -0.408, "structure_is_from": "the Materials Project"}, {"formula": "VCo", "space_group": "Pm-3m", "share_of_atoms": 0.25, "formation_energy_eV_per_atom": -0.155, "structure_is_from": "the Materials Project"}], "energy_above_that_mixture_meV_per_atom": 4}, "structure": {"cell": {"a": 2.971, "c": 11.791}, "sites": [["Ti", "1a", 0, 0, 0], ["Ti", "2g", 0, 0, 0.2551], ["V", "1b", 0, 0, 0.5], ["Co", "2h", 0.5, 0.5, 0.1268], ["Co", "2h", 0.5, 0.5, 0.3788]], "relaxed_in": "r²SCAN", "before_relaxation": {"source": "a calculated one from the Alexandria database", "space_group": "P4/mmm", "cell": {"a": 2.968, "c": 11.78}, "sites": [["Ti", "1a", 0, 0, 0], ["Ti", "2g", 0, 0, 0.2534], ["V", "1b", 0, 0, 0.5], ["Co", "2h", 0.5, 0.5, 0.1266], ["Co", "2h", 0.5, 0.5, 0.3797]]}}, "run_times": {"relaxation_and_ground_state": ["The learned potential PET-OMat, first guess at the structure, which DFT may not use (8 atoms): 5 s on 4 vCPUs (AMD EPYC).", "r²SCAN single point, 26 runs: from 10 s (8 atoms, 98 k-points, spin-polarised) to 88 s (16 atoms, 144 k-points, spin-polarised, light settings) on 4 vCPUs (Intel Xeon), summing to 20 min.", "r²SCAN single point, 5 runs (16 atoms, spin-polarised): from 10 s to 34 s (both of those: 144 k-points, light settings) on 16 vCPUs, summing to 1.8 min.", "r²SCAN relaxation, 7 runs (spin-polarised): from 15 s (16 atoms, 196 k-points, 5 steps) to 5.5 min (16 atoms, 210 k-points, 16 steps) on 16 vCPUs, summing to 7.8 min.", "r²SCAN single point (8 atoms, 288 k-points, spin-polarised, light settings): 42 s on 4 vCPUs (Intel Xeon).", "r²SCAN single point with band energies (8 atoms, 1,152 k-points, bands at 207 k-points, spin-polarised): 31 s on 16 vCPUs (Intel Xeon).", "Together these used 4.1 vCPU-hours."]}}